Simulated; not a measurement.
{"formula": "TlPb2PuCl8", "space_group": "Pmmm", "property": "band gap", "method": {"name": "HSE06, without phonons or spin–orbit coupling", "program": "dft", "known_error": "We have no test on such magnets, and in our tests on four magnetic dioxides of actinides HSE06 missed the measured gap by 0.3 eV on average."}, "notes": ["The least direct gap is taken within one spin.", "Spin–orbit coupling, which is left out, splits a partly filled f shell, and may change this gap markedly.", "Coordinates of k are in the reciprocal axes of the conventional cell.", "The remaining notes are on the crystal's structure and ground state.", "A partly filled 5f shell has several states in r²SCAN, and a calculation can end in one that is up to 0.1 eV per atom above the lowest, with another gap and another ranking of the magnetic orders.", "r²SCAN puts the filled 5f levels of plutonium too high and the empty ones too low, so the real gap may be much wider than r²SCAN's, as it was by 1.5 to 2 eV in our tests of three dioxides.", "r²SCAN+rVV10 can choose the wrong magnetic order, or give one to a crystal that really has none."], "caution": "The crystal's structure or ground state is in some doubt; see the notes after the results.", "values": {"band_gap_eV": 3.16, "gap_type": "indirect, but nearly direct", "valence_top_at": "zone-boundary point k = (0.5, 0.5, 0.5)", "conduction_bottom_at": "zone-boundary point k = (0.5, 0, 0)", "least_direct_gap_eV": 3.19, "least_direct_gap_at": "zone-boundary point k = (0.5, 0.5, 0.5)", "band_gap_with_spin_orbit_eV": null}, "structure": {"cell": {"a": 4.977, "b": 7.041, "c": 9.696}, "sites": [["Tl", "1a", 0, 0, 0], ["Pb", "2t", 0.5, 0.5, 0.2404], ["Pu", "1c", 0, 0, 0.5], ["Cl", "2o", 0.5, 0.2668, 0], ["Cl", "2p", 0.5, 0.2248, 0.5], ["Cl", "4u", 0, 0.2532, 0.2759]], "relaxed_in": "r²SCAN+rVV10", "starting_structure": "a calculated one from the Alexandria database"}, "ground_state": {"method": "r²SCAN+rVV10", "program": "dft", "energy_above_hull_meV_per_atom": 53, "band_gap_eV": 0.9, "band_gap_with_spin_orbit_eV": 0.8, "magnetic_order": "ferromagnetic", "kind_of_order_is_decided_in_this_method": false}, "notes_on_the_results": {"notes": ["Both edges belong to the majority spin.", "HSE06 with spin–orbit coupling isn't set up here for magnets. The change that the coupling makes in r²SCAN+rVV10 would leave a gap of 3.06 eV, but what it does to this partly filled shell there needn't hold in HSE06.", "The remaining notes are on the crystal's structure and ground state.", "The crystal's relaxation moved far from the starting structure.", "The crystal's relaxation began in space group P2/m with 12 atoms in the primitive cell, and ended within 0.03 Å of the higher symmetry of space group Pmmm.", "The ground state's moments on plutonium are the spins alone, without the orbital moments that spin–orbit coupling brings. The real moments on plutonium, and their order, may be quite different, or they may vanish.", "The magnetic order is undecided, since the lowest states are too close to rank with confidence."]}, "run_times": {"this_property": ["HSE06 single point with band energies, 2 runs (12 atoms, 24 k-points, bands at 4 k-points, spin-polarised): 3.9 to 4.0 min each on 16 vCPUs.", "PBEsol+U single point, 2 runs (12 atoms, 12 k-points, spin-polarised): 21 s each on 4 vCPUs (Intel Xeon).", "PBEsol+U search for the lowest filling of the orbitals (12 atoms, 12 k-points, spin-polarised, light settings): 46 s on 4 vCPUs (Intel Xeon).", "Together these used 2.2 vCPU-hours."]}}